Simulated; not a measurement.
{"formula": "C15H18O3S2", "space_group": "Cc", "property": "electric field gradients and quadrupole couplings", "method": {"name": "r²SCAN+rVV10", "program": "dft", "known_error": "In our tests on 74 crystals, 83 quadrupole couplings of various elements lay typically 10% from the measured ones, and within 25% four times in five, though small ones can be far off."}, "notes": ["The gradients are for atoms at rest. Vzz is the tensor's principal value of largest size. A coupling is the size of eQVzz/h, for the isotope's tabulated quadrupole moment Q (Stone, IAEA, INDC(NDS)-0833, 2021). A site's number counts its element's sites in the structure's order.", "Our tests had no ²H. Where water or a CH₃, NH₃ or NH₄ group turns, a measured coupling is an average, and can be far smaller.", "The remaining notes are on the crystal's structure and ground state.", "In a crystal of molecules, the gap in r²SCAN+rVV10 was typically 35 to 45% narrower than by G₀W₀ in our tests."], "structure": {"cell": {"a": 7.744, "b": 15.068, "c": 12.598, "beta": 103.39}, "sites": [["C", "4a", 0, 0.0221, 0], ["C", "4a", 0.0363, 0.106, 0.9396], ["C", "4a", 0.0643, 0.3321, 0.7931], ["C", "4a", 0.0968, 0.2799, 0.9879], ["C", "4a", 0.0978, 0.1807, 0.0233], ["C", "4a", 0.1598, 0.2958, 0.8853], ["C", "4a", 0.1789, 0.088, 0.776], ["C", "4a", 0.1892, 0.0877, 0.8862], ["C", "4a", 0.2211, 0.3314, 0.0803], ["C", "4a", 0.3489, 0.2805, 0.8823], ["C", "4a", 0.3612, 0.0622, 0.9467], ["C", "4a", 0.3908, 0.306, 0.7902], ["C", "4a", 0.3681, 0.3691, 0.3548], ["C", "4a", 0.4076, 0.1842, 0.4789], ["C", "4a", 0.4752, 0.0436, 0.8819], ["H", "4a", 0.0668, 0.1044, 0.7106], ["H", "4a", 0.1109, 0.4786, 0.4059], ["H", "4a", 0.1188, 0, 0.0583], ["H", "4a", 0.1687, 0.3276, 0.1531], ["H", "4a", 0.2259, 0.4011, 0.0578], ["H", "4a", 0.261, 0.3532, 0.3945], ["H", "4a", 0.355, 0.3038, 0.0994], ["H", "4a", 0.3112, 0.2105, 0.4092], ["H", "4a", 0.3268, 0.4257, 0.3008], ["H", "4a", 0.3626, 0.2007, 0.5523], ["H", "4a", 0.3985, 0.0569, 0.0348], ["H", "4a", 0.3888, 0.313, 0.3051], ["H", "4a", 0.4101, 0.1122, 0.4712], ["H", "4a", 0.4425, 0.2507, 0.9505], ["H", "4a", 0.3977, 0.4653, 0.545], ["H", "4a", 0.4264, 0.1485, 0.2706], ["H", "4a", 0.4564, 0.4694, 0.9403], ["H", "4a", 0.5147, 0.3033, 0.7646], ["O", "4a", 0.1448, 0.1633, 0.1197], ["O", "4a", 0.1452, 0.2937, 0.605], ["O", "4a", 0.2173, 0.4435, 0.6817], ["S", "4a", 0.1993, 0.3494, 0.7008], ["S", "4a", 0.3753, 0.0577, 0.7467]], "relaxed_in": "r²SCAN+rVV10", "starting_structure": "a measured one from the Crystallography Open Database"}, "values": {"sites": {"C1": {"Vzz_1e21_V_per_m2": 1.07, "asymmetry": 0.09}, "C2": {"Vzz_1e21_V_per_m2": -0.76, "asymmetry": 0.28}, "C3": {"Vzz_1e21_V_per_m2": -1.93, "asymmetry": 0.26}, "C4": {"Vzz_1e21_V_per_m2": -0.68, "asymmetry": 0.59}, "C5": {"Vzz_1e21_V_per_m2": 5.36, "asymmetry": 0.1}, "C6": {"Vzz_1e21_V_per_m2": 3.11, "asymmetry": 0.4}, "C7": {"Vzz_1e21_V_per_m2": -2.0, "asymmetry": 0.34}, "C8": {"Vzz_1e21_V_per_m2": 1.77, "asymmetry": 0.41}, "C9": {"Vzz_1e21_V_per_m2": 1.18, "asymmetry": 0.12}, "C10": {"Vzz_1e21_V_per_m2": 3.41, "asymmetry": 0.46}, "C11": {"Vzz_1e21_V_per_m2": 2.07, "asymmetry": 0.13}, "C12": {"Vzz_1e21_V_per_m2": -2.37, "asymmetry": 0.05}, "C13": {"Vzz_1e21_V_per_m2": 0.99, "asymmetry": 0.13}, "C14": {"Vzz_1e21_V_per_m2": 1.45, "asymmetry": 0.18}, "C15": {"Vzz_1e21_V_per_m2": -2.25, "asymmetry": 0.26}, "H1": {"Vzz_1e21_V_per_m2": 2.99, "asymmetry": 0.09, "isotope": "2H", "quadrupole_coupling_size_MHz": 0.207, "highest_NQR_line_MHz": 0.16}, "H2": {"Vzz_1e21_V_per_m2": 3.0, "asymmetry": 0.07, "isotope": "2H", "quadrupole_coupling_size_MHz": 0.207, "highest_NQR_line_MHz": 0.159}, "H3": {"Vzz_1e21_V_per_m2": 2.86, "asymmetry": 0.05, "isotope": "2H", "quadrupole_coupling_size_MHz": 0.198, "highest_NQR_line_MHz": 0.151}, "H4": {"Vzz_1e21_V_per_m2": 2.84, "asymmetry": 0.05, "isotope": "2H", "quadrupole_coupling_size_MHz": 0.196, "highest_NQR_line_MHz": 0.149}, "H5": {"Vzz_1e21_V_per_m2": 2.79, "asymmetry": 0.04, "isotope": "2H", "quadrupole_coupling_size_MHz": 0.193, "highest_NQR_line_MHz": 0.147}, "H6": {"Vzz_1e21_V_per_m2": 2.77, "asymmetry": 0.02, "isotope": "2H", "quadrupole_coupling_size_MHz": 0.192, "highest_NQR_line_MHz": 0.145}, "H7": {"Vzz_1e21_V_per_m2": 2.75, "asymmetry": 0.05, "isotope": "2H", "quadrupole_coupling_size_MHz": 0.19, "highest_NQR_line_MHz": 0.145}, "H8": {"Vzz_1e21_V_per_m2": 2.87, "asymmetry": 0.03, "isotope": "2H", "quadrupole_coupling_size_MHz": 0.198, "highest_NQR_line_MHz": 0.15}, "H9": {"Vzz_1e21_V_per_m2": 2.69, "asymmetry": 0.02, "isotope": "2H", "quadrupole_coupling_size_MHz": 0.186, "highest_NQR_line_MHz": 0.14}, "H10": {"Vzz_1e21_V_per_m2": 2.76, "asymmetry": 0.05, "isotope": "2H", "quadrupole_coupling_size_MHz": 0.191, "highest_NQR_line_MHz": 0.146}, "H11": {"Vzz_1e21_V_per_m2": 2.9, "asymmetry": 0.05, "isotope": "2H", "quadrupole_coupling_size_MHz": 0.201, "highest_NQR_line_MHz": 0.153}, "H12": {"Vzz_1e21_V_per_m2": 2.82, "asymmetry": 0.01, "isotope": "2H", "quadrupole_coupling_size_MHz": 0.195, "highest_NQR_line_MHz": 0.147}, "H13": {"Vzz_1e21_V_per_m2": 2.75, "asymmetry": 0.04, "isotope": "2H", "quadrupole_coupling_size_MHz": 0.19, "highest_NQR_line_MHz": 0.144}, "H14": {"Vzz_1e21_V_per_m2": 2.73, "asymmetry": 0.05, "isotope": "2H", "quadrupole_coupling_size_MHz": 0.189, "highest_NQR_line_MHz": 0.144}, "H15": {"Vzz_1e21_V_per_m2": 2.72, "asymmetry": 0.04, "isotope": "2H", "quadrupole_coupling_size_MHz": 0.188, "highest_NQR_line_MHz": 0.143}, "H16": {"Vzz_1e21_V_per_m2": 2.89, "asymmetry": 0.08, "isotope": "2H", "quadrupole_coupling_size_MHz": 0.2, "highest_NQR_line_MHz": 0.154}, "H17": {"Vzz_1e21_V_per_m2": 2.78, "asymmetry": 0.03, "isotope": "2H", "quadrupole_coupling_size_MHz": 0.192, "highest_NQR_line_MHz": 0.146}, "H18": {"Vzz_1e21_V_per_m2": 2.87, "asymmetry": 0.06, "isotope": "2H", "quadrupole_coupling_size_MHz": 0.198, "highest_NQR_line_MHz": 0.152}, "O1": {"Vzz_1e21_V_per_m2": -18.0, "asymmetry": 0.37, "Vzz_axis": "at 90° to its shortest bond (to C)", "isotope": "17O", "quadrupole_coupling_size_MHz": 11.1, "highest_NQR_line_MHz": 3.25}, "O2": {"Vzz_1e21_V_per_m2": 11.8, "asymmetry": 0.15, "Vzz_axis": "towards a neighbouring S", "isotope": "17O", "quadrupole_coupling_size_MHz": 7.33, "highest_NQR_line_MHz": 2.19}, "O3": {"Vzz_1e21_V_per_m2": 11.8, "asymmetry": 0.17, "Vzz_axis": "towards a neighbouring S", "isotope": "17O", "quadrupole_coupling_size_MHz": 7.3, "highest_NQR_line_MHz": 2.18}, "S1": {"Vzz_1e21_V_per_m2": 1.01, "asymmetry": 0.18, "isotope": "33S", "quadrupole_coupling_size_MHz": 1.7, "highest_NQR_line_MHz": 0.855}, "S2": {"Vzz_1e21_V_per_m2": 15.7, "asymmetry": 0.41, "isotope": "33S", "quadrupole_coupling_size_MHz": 26.4, "highest_NQR_line_MHz": 13.6}}}, "ground_state": {"method": "r²SCAN+rVV10", "program": "dft", "energy_above_hull_meV_per_atom": 212, "magnetic_order": "none"}, "notes_on_the_results": {"notes": ["By Löwdin's projections, O1's p orbital along the axis of Vzz holds 1.84 electrons, and the two across it 1.44 each on average; O2's p orbital along the axis of Vzz holds 1.45 electrons, and the two across it 1.75 each on average; O3's p orbital along the axis of Vzz holds 1.45 electrons, and the two across it 1.75 each on average. These counts move charge from anions to cations, so they compare only between sites with like neighbours, and to about 0.03 electron. In our tests such counts followed large changes of a gradient, but not always those of about 10%.", "The remaining notes are on the crystal's structure and ground state.", "Its volume ends 7% smaller than in the measured structure from which it began. The calculation leaves out thermal and zero-point expansion."]}, "run_times": {"this_property": ["r²SCAN+rVV10 single point with electric field gradients (76 atoms, 75 k-points): 84 s on 16 vCPUs (Intel Xeon).", "r²SCAN+rVV10 single point (76 atoms, 75 k-points): 85 s on 16 vCPUs (Intel Xeon).", "Together these used 45 vCPU-minutes."]}}